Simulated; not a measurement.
{"formula": "LiPbMnO4", "space_group": "Imma", "property": "orbital make-up of the electronic states", "method": {"name": "r²SCAN+U (U = 1.7 eV on Mn), with Löwdin's projections of the states", "program": "our DFT code", "known_error": "In our tests on eleven compounds of Cr to Ni, VASP's U, which acts on other orbitals than our DFT code's, gave the d states 1 to 9 points more of the valence edge, in one made the lowest empty state another band's, and moved the d states' centre up by up to 0.4 eV and the anion's p down by up to 0.6 in the five where those were compared, while another choice of orbitals often changes a share by 10 to 60% of itself."}, "notes": ["Our DFT code projects the states on free atoms' orbitals, made orthogonal by Löwdin's method, and our own script averages over energy, so counts and shares are approximate.", "A shell's centre is the mean energy of the middle 80% of its filled states, over all its element's atoms, and its marks are the means around their 10% and 90% points. Its count includes its share of the bonds, so a formally empty shell has one too.", "What a shell has below the lowest energy that is counted, as in the 2s bands of N, O and F, is left out, so its count can be short.", "Energies are from the valence-band top, and states are counted down to −12 eV, or −17 for Pb 6s. A shell may have gaps between its marks, so its centre is a mean and needn't be a level. Weight in a distant band can pull a mark far out, and the centre too.", "The U lowers the filled states of the shell that it acts on and raises the empty ones, so these figures depend on its size.", "The shares of the highest filled and the lowest empty state are means over any states that are degenerate with them. Those within 0.3 eV can differ, since a flatter band nearby can outweigh that state.", "The rest of the states lies in shells that aren't named, such as most elements' outer s, or in no orbital, as between the atoms. Most metals' empty p shells aren't projected on, so their neighbours' counts and shares take in part of that weight.", "These states are calculated without spin–orbit coupling, which would split Pb 6p.", "The remaining notes are on the crystal's structure and ground state.", "In our tests on oxides, the gap in r²SCAN with a U missed measured ones by 0.5 eV on average, and was about as often too wide as too narrow.", "r²SCAN+U can choose the wrong magnetic order, or give one to a crystal that really has none."], "caution": "The crystal's structure or ground state is in some doubt; see the notes after the results.", "structure": {"cell": {"a": 5.827, "b": 6.434, "c": 9.296}, "sites": [["Li", "4e", 0, 0.25, 0.6304], ["Pb", "4a", 0, 0, 0], ["Mn", "4c", 0.25, 0.25, 0.25], ["O", "8h", 0, 0.0469, 0.2396], ["O", "8i", 0.2454, 0.25, 0.0026]], "relaxed_in": "r²SCAN+U (U = 1.7 eV on Mn)", "starting_structure": "a calculated one from the Alexandria database"}, "values": {"filled_shells": {"Pb 6s": {"electrons_per_atom": 0.9, "centre_eV": -7.7, "lower_mark_eV": -8.3, "upper_mark_eV": -6.2}, "Pb 6p": {"electrons_per_atom": 0.9, "centre_eV": -4.21, "lower_mark_eV": -5.4, "upper_mark_eV": -2.5}, "Mn 3d": {"electrons_per_atom": 4.9, "centre_eV": -3.65, "lower_mark_eV": -5.6, "upper_mark_eV": -1.1}, "O 2p": {"electrons_per_atom": 5.0, "centre_eV": -3.02, "lower_mark_eV": -5.5, "upper_mark_eV": -1.4}}, "shares_within_0.3_eV_of_the_valence_band_top_percent": {"O 2p": 57, "Mn 3d": 38, "Pb 6p": 1, "the rest": 4}, "shares_within_0.3_eV_of_the_conduction_band_bottom_percent": {"O 2p": 37, "Pb 6s": 27, "Mn 3d": 7, "the rest": 29}, "shares_of_the_highest_filled_state_percent": {"O 2p": 62, "Mn 3d": 34, "the rest": 3}, "shares_of_the_lowest_empty_state_percent": {"O 2p": 34, "Pb 6s": 26, "Mn 3d": 8, "the rest": 32}}, "ground_state": {"method": "r²SCAN+U", "program": "our DFT code", "energy_above_hull_meV_per_atom": 125, "magnetic_order": "antiferromagnetic"}, "notes_on_the_results": {"notes": ["The remaining notes are on the crystal's structure and ground state.", "The electrons with a U may settle in several states, and this is the lowest that a search found in this cell."]}, "run_times": {"this_property": ["Our DFT code, r²SCAN+U single point with density of states (14 atoms, 7×7×7 k-mesh, 13×13×13 k-mesh for the density of states, spin-polarised): 1.8 min on 16 vCPUs (Intel Xeon)."]}}